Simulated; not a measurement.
{"formula": "Hg4SeS3", "space_group": "Pmn2_1", "property": "band gap", "method": {"name": "HSE06, without phonons or spin–orbit coupling, but for the values that name the coupling", "program": "dft"}, "notes": ["The change that spin–orbit coupling makes to the gap is from HSE06 made self-consistent with it."], "caution": "Some of these results are doubtful; see the notes after them.", "values": {"band_gap_eV": 0.3, "gap_type": "direct", "valence_top_at": "Γ", "conduction_bottom_at": "Γ", "least_direct_gap_eV": 0.3, "band_gap_with_spin_orbit_eV": 0.28, "least_direct_gap_with_spin_orbit_eV": 0.28}, "structure": {"cell": {"a": 8.417, "b": 7.297, "c": 6.884}, "sites": [["Hg", "2a", 0, 0.1611, 0], ["Hg", "2a", 0, 0.8212, 0.4847], ["Hg", "4b", 0.2442, 0.6625, 0.9818], ["Se", "2a", 0, 0.1648, 0.6124], ["S", "2a", 0, 0.8288, 0.1124], ["S", "4b", 0.2486, 0.3342, 0.1105]], "relaxed_in": "r²SCAN+rVV10", "starting_structure": "a calculated one from the Alexandria database"}, "ground_state": {"method": "r²SCAN+rVV10", "program": "dft", "energy_above_hull_meV_per_atom": 42, "band_gap_eV": 0.0, "band_gap_with_spin_orbit_eV": 0.0, "magnetic_order": "none"}, "notes_on_the_results": {"notes": ["In so narrow a gap the coupling may have inverted the bands, which this calculation doesn't check.", "The remaining notes are on the crystal's structure and ground state.", "The ground state's bands, in r²SCAN+rVV10, touch or overlap only slightly, and that functional can close a real gap."], "on_the_method": {"known_error": "In our tests on 27 semiconductors to which it gave under 1 eV, HSE06 missed the measured gap by 0.2 eV on average."}}, "run_times": {"this_property": ["HSE06 single point with band energies, 3 runs (16 atoms, 32 k-points): from 34 s (bands at 2 k-points) to 49 s (bands at 4 k-points) on 32 vCPUs (AMD EPYC), summing to 2.1 min.", "HSE06 single point with band energies, 7 runs (16 atoms): from 37 s (8 k-points, bands at 2 k-points) to 86 s (3×3×3 k-mesh, bands at 7 k-points) on 16 vCPUs (AMD EPYC), summing to 6.5 min.", "HSE06+SOC single point with band energies, 4 runs (16 atoms, 3×3×3 k-mesh): from 7.2 min (bands at 2 k-points) to 17 min (bands at 7 k-points) on 16 vCPUs (AMD EPYC), summing to 55 min.", "Together these used 18 vCPU-hours."]}}